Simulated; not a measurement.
{"formula": "Sc3Mg3Pt2Au", "space_group": "P-62m", "property": "relaxed structure and formation energy", "method": {"name": "r²SCAN", "program": "dft", "known_error": "On alloys and other crystals with few anions or none in our tests, it missed measured formation enthalpies by 0.05 eV per atom and volumes by 1.5% on average. Its competing phases and elements may have used any of our builds. Put on one zero, their energies agreed within 0.13 meV per atom in nine of ten, but about one magnetic run in fifty ended in another state."}, "notes": ["A learned potential took the relaxation's first steps, and DFT finished it. No distortion of lower symmetry was looked for, except any that an order of spins or orbitals brings, so the crystal may be unstable against one.", "The values with spin–orbit coupling rest on a further run, with no atom moved. All the others leave it out.", "The hull is built from a list of measured and predicted phases of these elements, in the same method. Most of those were relaxed by a learned potential and then loosely by DFT, which in a few left the potential's cell as it was.", "In our tests the cohesive energies of 22 transition metals missed by 0.4 eV per atom on average, and a compound carries its elements' errors in proportion.", "The states at the Fermi level are averaged over about 0.1 eV.", "The formation energy is relative to hcp Sc (ferromagnetic in r²SCAN, unlike the real metal; the moments lower that metal by about 40 meV per Sc atom), hcp Mg, fcc Pt and fcc Au.", "Our list of phases has no other structure of this formula, so none was compared."], "structure": {"cell": {"a": 7.169, "c": 3.891}, "sites": [["Sc", "3f", 0.4143, 0, 0], ["Mg", "3g", 0.7432, 0, 0.5], ["Pt", "2d", "1/3", "2/3", 0.5], ["Au", "1a", 0, 0, 0]], "relaxed_in": "r²SCAN", "before_relaxation": {"source": "a calculated one from the Open Quantum Materials Database", "space_group": "P-62m", "cell": {"a": 7.314, "c": 3.779}, "sites": [["Sc", "3f", 0.4117, 0, 0], ["Mg", "3g", 0.7387, 0, 0.5], ["Pt", "2d", "1/3", "2/3", 0.5], ["Au", "1a", 0, 0, 0]]}}, "values": {"formation_energy_eV_per_atom": -0.829, "energy_above_hull_meV_per_atom": 28, "cohesive_energy_eV_per_atom": 4.38, "band_gap_eV": 0.0, "states_at_fermi_level_per_eV_per_atom": 0.84, "unenhanced_sommerfeld_coefficient_mJ_per_K2_per_mol_of_atoms": 1.99, "density_g_per_cm3": 7.62, "volume_Å3_per_atom": 19.24, "magnetic_order": "none", "formation_energy_with_spin_orbit_eV_per_atom": -0.834, "band_gap_with_spin_orbit_eV": 0.0, "states_at_fermi_level_with_spin_orbit_per_eV_per_atom": 0.8, "dimensions_of_bonding": 3, "is_polar": false, "nearest_neighbours_Å": {"Mg–Au": 2.68, "Mg–Pt": 2.71, "Sc–Pt": 2.91}, "neighbours": {"Sc": "4 Pt at 2.91 Å, 1 Au at 2.97 Å and 6 Mg (2 at 3.06 and 4 at 3.24 Å)", "Mg": "2 Au at 2.68 Å, 2 Pt at 2.71 Å, 6 Sc (2 at 3.06 and 4 at 3.24 Å) and 2 Mg at 3.19 Å", "Pt": "3 Mg at 2.71 Å and 6 Sc at 2.91 Å", "Au": "6 Mg at 2.68 Å and 3 Sc at 2.97 Å"}, "shortest_distances_of_other_pairs_Å": {"Sc–Sc": 3.74, "Pt–Pt": 3.89, "Au–Au": 3.89}, "lowest_mixture_of_other_formulas": [{"formula": "ScMgPt", "space_group": "Pnma", "share_of_atoms": 0.667, "formation_energy_eV_per_atom": -0.952, "structure_is_from": "our own calculations"}, {"formula": "ScMgAu", "space_group": "Pnma", "share_of_atoms": 0.333, "formation_energy_eV_per_atom": -0.667, "structure_is_from": "OQMD"}], "energy_above_that_mixture_meV_per_atom": 28}, "notes_on_the_results": {"notes": ["No lower state came from starting with parallel or opposed spins."]}, "run_times": {"relaxation_and_ground_state": ["The learned potential PET-MAD, first guess at the structure, which DFT may not use (9 atoms): 9 s on 4 vCPUs (AMD EPYC).", "r²SCAN single point, 12 runs: from 11 s (9 atoms, 250 k-points, light settings) to 41 s (18 atoms, 5×5×5 k-mesh, spin-polarised, light settings) on 4 vCPUs (AMD EPYC), summing to 4.2 min.", "r²SCAN single point, 6 runs (spin-polarised, light settings): from 12 s (9 atoms, 250 k-points) to 30 s (18 atoms, 180 k-points) on 16 vCPUs (AMD EPYC), summing to 2.3 min.", "r²SCAN relaxation (9 atoms, 250 k-points, 5 steps): 22 s on 4 vCPUs (AMD EPYC).", "r²SCAN relaxation (9 atoms, 637 k-points, 6 steps): 15 s on 16 vCPUs (AMD EPYC).", "r²SCAN single point with band energies (9 atoms, 360 k-points, bands at 128 k-points): 10 s on 16 vCPUs (AMD EPYC).", "r²SCAN single point with density of states (9 atoms, 128 k-points, 1,024-point k-mesh for the density of states): 22 s on 4 vCPUs (AMD EPYC).", "r²SCAN+SOC single point with density of states (9 atoms, 128 k-points, 1,024-point k-mesh for the density of states): 21 s on 16 vCPUs (AMD EPYC).", "Together these used 69 vCPU-minutes."]}}